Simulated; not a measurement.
{"step": "Ti(CH3CH(CH3)O)(NH)* → Ti(CH3CH(CH3)O)N* + H*", "face": "TiN(100)", "about": "Part of a network of reactions for the thermal atomic layer deposition of TiN on itself. The slab was cut from the crystal at rev-vdW-DF2's lattice (a = 4.230 Å), and is 6.4 Å thick, with its lowest 50% of atoms held and N and Ti outermost. In rev-vdW-DF2 it had the lowest surface energy of 6 endings with the film's own formula, of 6 low-index faces that aren't polar, each in its smallest cell. In rev-vdW-DF2's tests of this slab with Cl, CO and an adatom, a finer k-mesh than the energies' moved an energy of adsorption by up to 0.03 eV (1.4%), a wider cell (where the site was the same) by 0.010 eV (0.5%), and more held layers by 0.12 eV (6.2%), where the percentages are of those energies' mean size. Its low work function can bring the program's warning of density in the vacuum, but 7.5 Å more vacuum moved the energies of NH₃, NH₂ and Br by under 0.001 eV (0.1% of their binding). Vibrations are taken on a rigid slab, so by the reduced mass the stretch of a bond to one of its N, other than H's, can be a quarter or more too low.", "method": "Plane-wave PAW DFT in our DFT code. rev-vdW-DF2 made the structures and vibrations, from starts that learned potentials proposed, and r²SCAN+rVV10, optB88-vdW and RPBE are single points on those structures. optB88-vdW is close kin to rev-vdW-DF2, so their agreement shows little, and RPBE has no dispersion, so it binds large fragments too weakly. A star marks what is adsorbed. Each fragment is alone in its cell on a clean face, where a film that grows is crowded and rough. Energies are electronic, with no zero-point energy unless they say so. The slab is Ti48N48, with its lowest 48 atoms held, in a cell of 1.07 nm² by 25 Å, with a dipole correction. Its k-mesh is 2×2 shifted for structures and 3×3 for energies, which are extrapolated from a Gaussian smearing of 0.2 eV. Each energy had a search for lower electronic states. rev-vdW-DF2's also tested for a magnet, and the other methods have spin only where it found one. Wavenumbers are with the slab held still, so by the reduced mass the stretch of a bond to one of its atoms is too low, by up to about half where that atom is much the lighter. Reactants and products are each at their lowest found, and apart, from runs that aren't among those timed here. Atoms count as bonded within 1.22 times the sum of their covalent radii plus 0.1 Å, and hollows of different stacking aren't told apart.", "search": "The learned potential PET-MAD began 18 scans and 40 guesses with the bonds half made, and refined the lowest, which it also tried at 24 other places. Another learned potential climbed from 32 copies of the lowest tops. DFT tried 4 of the lowest paths, and a lower one may exist. Moves between sites and conformers are taken to be faster than the step. One calculator jumped between all these structures, which is the likely cause of any warning on its trajectory's energy.", "known_errors": ["Against 15 barriers of small molecules on Ru, Rh, Ir and NiAl, derived from measurements (three are those of functionals that match molecular beams, one of them RPBE), the mean absolute error was 0.41 eV (46% of the mean size) in rev-vdW-DF2, 0.50 (55%) in r²SCAN+rVV10, 0.35 (39%) in optB88-vdW and 0.16 (18%) in RPBE. On average rev-vdW-DF2 put the 7 from the gas 0.56 eV (77%) too low, the 5 splittings on the surface 0.29 eV (31%) too low and the 3 recombinations 0.28 eV (22%) too high. In rev-vdW-DF2, 29 differences between them of over 0.2 eV (0.87 on average) were 58% off, and 86% had the right sign. So rev-vdW-DF2 missed our pass mark (0.2 eV and 25%, with differences under 50% off and 85% right in sign). RPBE met it. Trends between faces are barely tested. No measured case had a halogen, a precursor or a large ligand, or was on Mo or a silicide.", "In all 26 whole reactions that were checked against tabulated enthalpies (of metal halides, carbonyls and RuO₄), all four methods put the way from the gaseous precursor to the film too far uphill, by a mean 1.6 to 1.9 eV a molecule (47% to 57% of the mean size). Their spread doesn't show this error, and how it's shared among the steps is unknown.", "A random 162 steps were searched again on PET-MAD alone, about three times as hard and from another seed. In rev-vdW-DF2 its top was over 0.1 eV lower (about 14% of a typical barrier) in 24, and that much higher in 11. Only 10 of the lower ones were converged saddles that lead to the products, and those were at most 0.5 eV lower.", "As a test of the program alone, VASP made r²SCAN+rVV10 single points on the same structures for 1099 steps of smaller fragments without spin. Its barriers differed from our DFT code's by a mean 0.004 eV (0.6% of their mean size), and by at most 0.03."], "outcome": "The top is a saddle that was converged on DFT's forces, with a negative curvature along its mode. DFT relaxations from its two sides gave the structures before and after it. Those could stop at 0.05 eV/Å, so either may be a shelf and no true minimum.", "top_above_the_reactants_eV": {"rev-vdW-DF2": 0.97, "r²SCAN+rVV10": 0.98, "optB88-vdW": 0.99, "RPBE": 0.99, "range": "0.02 eV, 2% of their mean size (0.02 eV without RPBE)"}, "reaction_energy_eV": {"rev-vdW-DF2": 1.04, "r²SCAN+rVV10": 0.86, "optB88-vdW": 0.94, "RPBE": 0.95, "range": "0.18 eV, 19% of their mean size (0.18 eV without RPBE)", "signs": "agree"}, "rates": {"about": "By transition-state theory, at kT/h over the highest in free energy of the top and the two sides, with no tunnelling, diffusion or count of equivalent paths. Where two fragments meet, a constant is per site, and is to be multiplied by both coverages. The adsorbate's atoms vibrate harmonically on a rigid slab, with imaginary modes and those under 50 cm⁻¹ raised to that, which understates the entropy of what is loosely bound.", "°C": [200, 300, 400], "forward": {"rev-vdW-DF2_zero_point_change_to_the_top_eV": -0.11, "rev-vdW-DF2_prefactor_over_the_top_at_300_°C_per_s": "2.8e+12", "log10_rate_constant_per_s": {"rev-vdW-DF2": [2.7, 4.5, 5.8], "r²SCAN+rVV10": [3.2, 4.8, 6.0], "optB88-vdW": [3.1, 4.7, 5.9], "RPBE": [3.1, 4.7, 5.9], "range": [0.5, 0.3, 0.2], "range_without_RPBE": [0.5, 0.3, 0.2]}}, "backward": {"rev-vdW-DF2_zero_point_change_to_the_top_eV": 0.0, "rev-vdW-DF2_prefactor_over_the_top_at_300_°C_per_s": "6.3e+12", "log10_rate_constant_per_s": {"rev-vdW-DF2": [13.0, 13.1, 13.1], "r²SCAN+rVV10": [11.6, 11.8, 12.0], "optB88-vdW": [12.2, 12.3, 12.4], "RPBE": [12.3, 12.4, 12.5], "range": [1.4, 1.3, 1.1], "range_without_RPBE": [1.4, 1.3, 1.1]}}}, "in_rev-vdW-DF2": {"apart": {"Ti(CH3CH(CH3)O)(NH)*": "Ti to 1 N and 4 Ti; O to 1 Ti; N to 1 Ti", "Ti(CH3CH(CH3)O)N*": "Ti to 1 N and 4 Ti; O to 1 Ti; N to 1 Ti", "H*": "H to 1 Ti"}, "along_the_path": {"before": {"eV_against_the_top_on_the_structures_mesh": -0.98, "parting_N13–H14_Å": 1.02, "bonded": "Ti to 1 N and 4 Ti; O to 1 Ti; N to 1 Ti"}, "top": {"eV_against_the_top_on_the_structures_mesh": 0.0, "parting_N13–H14_Å": 1.47, "bonded": "Ti to 1 N and 4 Ti; O to 1 Ti; N to 1 Ti"}, "after": {"eV_against_the_top_on_the_structures_mesh": -1.15, "parting_N13–H14_Å": 2.82, "bonded": "Ti to 1 N and 4 Ti; O to 1 Ti; N to 1 Ti; H to 1 Ti"}}, "at_the_top": {"bonds_to_the_slab_Å": {"Ti1–N(s)": [1.91], "Ti1–Ti(s)": [2.83, 2.85, 2.9, 3.09], "O12–Ti(s)": [2.22], "N13–Ti(s)": [1.94]}, "own_bonds_Å": {"C2–C6": 1.52, "C6–C8": 1.52, "Ti1–O12": 1.97, "C6–O12": 1.42, "Ti1–N13": 1.81, "Ti1–H14": 1.77}, "bader_charge_e": -0.56, "bader_charges_e": {"Ti1": 1.47, "C2": 0.02, "C6": 0.54, "C8": 0.03, "O12": -1.21, "N13": -1.18}, "work_function_eV": {"clean": 3.17, "with_it": 3.42}, "d_band_centre_of_the_bonded_atoms_when_clean_eV": 0.79, "largest_move_of_a_slab_atom_Å": 0.36, "wavenumbers_cm-1": "1203i 34 61 74 124 148 157 199 227 241 267 310 348 414 473 501 528 756 765 830 889 911 958 1104 1116 1148 1281 1296 1338 1355 1423 1427 1438 1449 1632 2778 2930 2936 2997 3001 3010 3015", "structure_Å": "Ti1 0.00 0.00 1.88; C2 -2.55 1.21 4.11; H3 -3.38 1.55 4.74; H4 -2.02 2.09 3.71; H5 -1.85 0.65 4.75; C6 -3.04 0.32 2.98; H7 -3.75 0.92 2.35; C8 -3.78 -0.92 3.48; H9 -4.66 -0.63 4.08; H10 -3.12 -1.53 4.10; H11 -4.13 -1.53 2.63; O12 -1.95 -0.07 2.16; N13 1.78 0.31 2.07; H14 1.39 -1.10 1.90; Ti(s) -0.38 2.32 -0.13; Ti(s) 2.19 0.61 0.20; Ti(s) -2.15 -0.27 -0.04; Ti(s) 0.48 -2.01 -0.08; N(s) 0.02 0.15 -0.03"}}, "notes": ["In rev-vdW-DF2 the top lies below the reactants or the products, so the barrier is only the rise to the higher of those."], "run_times": ["a search for a fragment's poses with the learned potential PET-MAD (110 atoms): 885 s on 16 vCPUs (Intel Xeon).", "a search for a step's saddles with the learned potential PET-MAD (110 atoms): 2,156 s on 16 vCPUs (Intel Xeon).", "rev-vdW-DF2 search for a saddle and its ends in our DFT code, with the learned potential PET-MAD choosing the steps, 2 runs (110 atoms): 1,671 to 4,505 s each on 16 vCPUs (AMD EPYC, Intel Xeon).", "rev-vdW-DF2 relaxation of a slab in our DFT code (96 atoms): 72 s on 16 vCPUs (Intel Xeon).", "rev-vdW-DF2 single point on a slab in our DFT code, with a search for lower electronic states, 3 runs (96 to 110 atoms): 53 to 406 s each on 16 vCPUs (AMD EPYC, Intel Xeon).", "r²SCAN+rVV10 single point on a slab in our DFT code, with a search for lower electronic states, 2 runs (96 to 110 atoms): 141 to 475 s each on 16 vCPUs (AMD EPYC, Intel Xeon).", "optB88-vdW single point on a slab in our DFT code, with a search for lower electronic states, 2 runs (96 to 110 atoms): 53 to 91 s each on 16 vCPUs (AMD EPYC, Intel Xeon).", "RPBE single point on a slab in our DFT code, with a search for lower electronic states, 2 runs (96 to 110 atoms): 53 to 125 s each on 16 vCPUs (AMD EPYC, Intel Xeon).", "searches for saddles and their ends with a learned potential, and not DFT (110 atoms): 25 s on one shared H100.", "rev-vdW-DF2 force constants of an adsorbate by finite differences in our DFT code, 3 runs (110 atoms): 505 to 1,711 s each on 16 vCPUs (Intel Xeon)."]}